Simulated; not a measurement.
{"series": "A free film of a compound in the phase cubic (Fm-3m) with (111) faces, 2 layers of cations thick, at its crystal's own lattice, bare", "what_changes": "the compound", "about": "These values are gathered from the members' own records, and the series may have further members that aren't given here. A pair of members is compared in the methods that have both. The methods disagree on it if two put it in opposite orders, each by more than any stated margin, and it's otherwise too close to tell if one is within that margin. Signs are counted likewise. A percentage is null where the mean size is within the margin. Agreement between methods doesn't show that they're right.", "quantities": [{"quantity": "the mean surface energy of its two faces, in J/m²", "methods_and_checks": ["Single points, in VASP unless another code is named, on r²SCAN+rVV10 structures that the learned potential PET-MAD searched, at 0 K with static nuclei. One-shot HSE06 is HSE06's energy and levels on r²SCAN+rVV10's orbitals, without self-consistency. r²SCAN+rVV10's bare surface energies, as means over Wulff shapes, against 17 measured on oxides, nearly all by calorimetry on powders: 28% off on average (our mark is 25%), and 7 are too large in size; the changes between them are 79% off (mark 50%), and 37 of 49 go the right way. This missed our marks. The measurements disagree too: monoclinic ZrO2 has 3.45 J/m² by its heat of solution (Radha et al., 2009), and 1.93 by that of adsorbing water (Drazin and Castro, 2015). r²SCAN+rVV10's shifts of the outer atoms, against 18 from diffraction on TiO2, Al2O3, MgO and ZnO: 64% off on average (our mark is 40%), and 12 are too large in size; 16 of 18 have the right sign. This missed our marks. A search with twice the effort, from another seed, found a lower form, by over 0.02 J/m², in 0 of 40 bare films that keep their phase. The largest gain was 0.00 J/m², or 0% of their mean surface energy. The records give the forms so found, but a film with no such start may have missed as much."], "members": [{"member": "HfO2", "r²SCAN+rVV10": 1.299, "r²SCAN": 1.057, "PBEsol": 1.01, "LDA": 1.26, "one-shot HSE06": 0.951, "HSE06": 0.948}, {"member": "ZrO2", "note": "It keeps its phase only while its symmetry is held.", "r²SCAN+rVV10": 1.229, "r²SCAN": 1.006, "PBEsol": 0.99, "LDA": 1.231, "one-shot HSE06": 0.937, "HSE06": 0.939}], "agreement": {"margin": 0.02, "all methods": {"on_each_member's_sign": {"agree": 2, "disagree": 0}, "on_each_pair's_order": {"agree": 0, "disagree": 0, "too_close_to_tell": 1}}, "r²SCAN against r²SCAN+rVV10": {"on_each_member's_sign": {"agree": 2, "disagree": 0}, "on_each_pair's_order": {"agree": 1, "disagree": 0}, "mean_difference": -0.233, "mean_absolute_difference_as_percent_of_the_mean_size": 18.4, "mean_absolute_difference_in_changes_between_members_as_percent_of_their_mean_size": 27.1}, "PBEsol against r²SCAN+rVV10": {"on_each_member's_sign": {"agree": 2, "disagree": 0}, "on_each_pair's_order": {"agree": 0, "disagree": 0, "too_close_to_tell": 1}, "mean_difference": -0.264, "mean_absolute_difference_as_percent_of_the_mean_size": 20.9, "mean_absolute_difference_in_changes_between_members_as_percent_of_their_mean_size": 71.4}, "LDA against r²SCAN+rVV10": {"on_each_member's_sign": {"agree": 2, "disagree": 0}, "on_each_pair's_order": {"agree": 1, "disagree": 0}, "mean_difference": -0.0185, "mean_absolute_difference_as_percent_of_the_mean_size": 1.6, "mean_absolute_difference_in_changes_between_members_as_percent_of_their_mean_size": 58.6}, "one-shot HSE06 against r²SCAN+rVV10": {"on_each_member's_sign": {"agree": 2, "disagree": 0}, "on_each_pair's_order": {"agree": 0, "disagree": 0, "too_close_to_tell": 1}, "mean_difference": -0.32, "mean_absolute_difference_as_percent_of_the_mean_size": 25.3, "mean_absolute_difference_in_changes_between_members_as_percent_of_their_mean_size": 80.0}, "HSE06 against r²SCAN+rVV10": {"on_each_member's_sign": {"agree": 2, "disagree": 0}, "on_each_pair's_order": {"agree": 0, "disagree": 0, "too_close_to_tell": 1}, "mean_difference": -0.321, "mean_absolute_difference_as_percent_of_the_mean_size": 25.4, "mean_absolute_difference_in_changes_between_members_as_percent_of_their_mean_size": 87.1}}}, {"quantity": "the film's energy over the compound's usual crystal, in meV per cation", "methods_and_checks": ["Single points, in VASP unless another code is named, on r²SCAN+rVV10 structures that the learned potential PET-MAD searched, at 0 K with static nuclei. One-shot HSE06 is HSE06's energy and levels on r²SCAN+rVV10's orbitals, without self-consistency. r²SCAN+rVV10's bare surface energies, as means over Wulff shapes, against 17 measured on oxides, nearly all by calorimetry on powders: 28% off on average (our mark is 25%), and 7 are too large in size; the changes between them are 79% off (mark 50%), and 37 of 49 go the right way. This missed our marks. The measurements disagree too: monoclinic ZrO2 has 3.45 J/m² by its heat of solution (Radha et al., 2009), and 1.93 by that of adsorbing water (Drazin and Castro, 2015). r²SCAN+rVV10's shifts of the outer atoms, against 18 from diffraction on TiO2, Al2O3, MgO and ZnO: 64% off on average (our mark is 40%), and 12 are too large in size; 16 of 18 have the right sign. This missed our marks. A search with twice the effort, from another seed, found a lower form, by over 0.02 J/m², in 0 of 40 bare films that keep their phase. The largest gain was 0.00 J/m², or 0% of their mean surface energy. The records give the forms so found, but a film with no such start may have missed as much."], "members": [{"member": "HfO2", "r²SCAN+rVV10": 1094.6, "r²SCAN": 958.9, "PBEsol": 897.0, "LDA": 1030.7, "one-shot HSE06": 890.7, "HSE06": 888.2}, {"member": "ZrO2", "note": "It keeps its phase only while its symmetry is held.", "r²SCAN+rVV10": 995.2, "r²SCAN": 869.4, "PBEsol": 833.6, "LDA": 953.2, "one-shot HSE06": 828.1, "HSE06": 824.9}], "agreement": {"margin": 3.0, "all methods": {"on_each_member's_sign": {"agree": 2, "disagree": 0}, "on_each_pair's_order": {"agree": 1, "disagree": 0}}, "r²SCAN against r²SCAN+rVV10": {"on_each_member's_sign": {"agree": 2, "disagree": 0}, "on_each_pair's_order": {"agree": 1, "disagree": 0}, "mean_difference": -131.0, "mean_absolute_difference_as_percent_of_the_mean_size": 12.5, "mean_absolute_difference_in_changes_between_members_as_percent_of_their_mean_size": 10.0}, "PBEsol against r²SCAN+rVV10": {"on_each_member's_sign": {"agree": 2, "disagree": 0}, "on_each_pair's_order": {"agree": 1, "disagree": 0}, "mean_difference": -180.0, "mean_absolute_difference_as_percent_of_the_mean_size": 17.2, "mean_absolute_difference_in_changes_between_members_as_percent_of_their_mean_size": 36.2}, "LDA against r²SCAN+rVV10": {"on_each_member's_sign": {"agree": 2, "disagree": 0}, "on_each_pair's_order": {"agree": 1, "disagree": 0}, "mean_difference": -52.9, "mean_absolute_difference_as_percent_of_the_mean_size": 5.1, "mean_absolute_difference_in_changes_between_members_as_percent_of_their_mean_size": 22.0}, "one-shot HSE06 against r²SCAN+rVV10": {"on_each_member's_sign": {"agree": 2, "disagree": 0}, "on_each_pair's_order": {"agree": 1, "disagree": 0}, "mean_difference": -185.0, "mean_absolute_difference_as_percent_of_the_mean_size": 17.8, "mean_absolute_difference_in_changes_between_members_as_percent_of_their_mean_size": 37.0}, "HSE06 against r²SCAN+rVV10": {"on_each_member's_sign": {"agree": 2, "disagree": 0}, "on_each_pair's_order": {"agree": 1, "disagree": 0}, "mean_difference": -188.0, "mean_absolute_difference_as_percent_of_the_mean_size": 18.0, "mean_absolute_difference_in_changes_between_members_as_percent_of_their_mean_size": 36.3}}}, {"quantity": "the film's gap, in eV", "methods_and_checks": ["Single points, in VASP unless another code is named, on r²SCAN+rVV10 structures that the learned potential PET-MAD searched, at 0 K with static nuclei. One-shot HSE06 is HSE06's energy and levels on r²SCAN+rVV10's orbitals, without self-consistency. The crystals' ionisation energies in HSE06, one-shot or self-consistent, against 9 from photoemission on oxides and GaN: 7% off on average (our mark is 10%), and 3 are too large in size; the changes between them are 71% off (mark 50%), and 24 of 27 go the right way. This missed our marks. A search with twice the effort, from another seed, found a lower form, by over 0.02 J/m², in 0 of 40 bare films that keep their phase. The largest gain was 0.00 J/m², or 0% of their mean surface energy. The records give the forms so found, but a film with no such start may have missed as much. One-shot gaps are wider than self-consistent ones by 10% in TiO2, 32% in CeO2, and within 5% of them in our other compounds that had both."], "members": [{"member": "HfO2", "r²SCAN+rVV10": 5.05, "one-shot HSE06": 6.31, "HSE06": 6.2}, {"member": "ZrO2", "note": "It keeps its phase only while its symmetry is held.", "r²SCAN+rVV10": 4.46, "one-shot HSE06": 5.67, "HSE06": 5.57}], "agreement": {"margin": 0.05, "all methods": {"on_each_member's_sign": {"agree": 2, "disagree": 0}, "on_each_pair's_order": {"agree": 1, "disagree": 0}}, "one-shot HSE06 against r²SCAN+rVV10": {"on_each_member's_sign": {"agree": 2, "disagree": 0}, "on_each_pair's_order": {"agree": 1, "disagree": 0}, "mean_difference": 1.23, "mean_absolute_difference_as_percent_of_the_mean_size": 26.0, "mean_absolute_difference_in_changes_between_members_as_percent_of_their_mean_size": 8.5}, "HSE06 against r²SCAN+rVV10": {"on_each_member's_sign": {"agree": 2, "disagree": 0}, "on_each_pair's_order": {"agree": 1, "disagree": 0}, "mean_difference": 1.13, "mean_absolute_difference_as_percent_of_the_mean_size": 23.8, "mean_absolute_difference_in_changes_between_members_as_percent_of_their_mean_size": 6.8}}}, {"quantity": "the crystal's ionisation energy through the film's faces, as their mean, in eV", "methods_and_checks": ["Single points, in VASP unless another code is named, on r²SCAN+rVV10 structures that the learned potential PET-MAD searched, at 0 K with static nuclei. One-shot HSE06 is HSE06's energy and levels on r²SCAN+rVV10's orbitals, without self-consistency. The crystals' ionisation energies in HSE06, one-shot or self-consistent, against 9 from photoemission on oxides and GaN: 7% off on average (our mark is 10%), and 3 are too large in size; the changes between them are 71% off (mark 50%), and 24 of 27 go the right way. This missed our marks. A search with twice the effort, from another seed, found a lower form, by over 0.02 J/m², in 0 of 40 bare films that keep their phase. The largest gain was 0.00 J/m², or 0% of their mean surface energy. The records give the forms so found, but a film with no such start may have missed as much. One-shot gaps are wider than self-consistent ones by 10% in TiO2, 32% in CeO2, and within 5% of them in our other compounds that had both."], "members": [{"member": "HfO2", "r²SCAN+rVV10": 7.01, "one-shot HSE06": 7.71, "HSE06": 7.67}, {"member": "ZrO2", "note": "It keeps its phase only while its symmetry is held.", "r²SCAN+rVV10": 7.02, "one-shot HSE06": 7.72, "HSE06": 7.71}], "agreement": {"margin": 0.05, "all methods": {"on_each_member's_sign": {"agree": 2, "disagree": 0}, "on_each_pair's_order": {"agree": 0, "disagree": 0, "too_close_to_tell": 1}}, "one-shot HSE06 against r²SCAN+rVV10": {"on_each_member's_sign": {"agree": 2, "disagree": 0}, "on_each_pair's_order": {"agree": 0, "disagree": 0, "too_close_to_tell": 1}, "mean_difference": 0.7, "mean_absolute_difference_as_percent_of_the_mean_size": 10.0, "mean_absolute_difference_in_changes_between_members_as_percent_of_their_mean_size": null}, "HSE06 against r²SCAN+rVV10": {"on_each_member's_sign": {"agree": 2, "disagree": 0}, "on_each_pair's_order": {"agree": 0, "disagree": 0, "too_close_to_tell": 1}, "mean_difference": 0.675, "mean_absolute_difference_as_percent_of_the_mean_size": 9.6, "mean_absolute_difference_in_changes_between_members_as_percent_of_their_mean_size": null}}}, {"quantity": "the mean surface stress, in N/m", "methods_and_checks": ["Single points, in VASP unless another code is named, on r²SCAN+rVV10 structures that the learned potential PET-MAD searched, at 0 K with static nuclei. One-shot HSE06 is HSE06's energy and levels on r²SCAN+rVV10's orbitals, without self-consistency. It hasn't been checked against measurements. A search with twice the effort, from another seed, found a lower form, by over 0.02 J/m², in 0 of 40 bare films that keep their phase. The largest gain was 0.00 J/m², or 0% of their mean surface energy. The records give the forms so found, but a film with no such start may have missed as much."], "members": [{"member": "HfO2", "r²SCAN+rVV10": 5.74}, {"member": "ZrO2", "note": "It keeps its phase only while its symmetry is held.", "r²SCAN+rVV10": 5.2}]}]}